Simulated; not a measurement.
{"step": "CCCHCHCCHO* → CCCHCHCCO* + H*", "face": "Mo(111)", "about": "Part of a network of reactions for the thermal atomic layer deposition of Mo on itself. The slab was cut from the crystal at rev-vdW-DF2's lattice (a = 3.149 Å), and is 9.7 Å thick, with its lowest 50% of atoms held. In rev-vdW-DF2 its surface energy is 8% above that of the lowest face that was tried, (110). In rev-vdW-DF2's tests of this slab with Cl, CO and an adatom, a finer k-mesh than the energies' moved an energy of adsorption by up to 0.03 eV (1.5%), a wider cell (where the site was the same) by 0.010 eV (0.6%), and more held layers by 0.06 eV (3.7%), where the percentages are of those energies' mean size.", "method": "Plane-wave PAW DFT in our DFT code. rev-vdW-DF2 made the structures and vibrations, from starts that learned potentials proposed, and r²SCAN+rVV10, optB88-vdW and RPBE are single points on those structures. optB88-vdW is close kin to rev-vdW-DF2, so their agreement shows little, and RPBE has no dispersion, so it binds large fragments too weakly. A star marks what is adsorbed. Each fragment is alone in its cell on a clean face, where a film that grows is crowded and rough. Energies are electronic, with no zero-point energy unless they say so. The slab is Mo84, with its lowest 42 atoms held, in a cell of 1.20 nm² by 25 Å, with a dipole correction. Its k-mesh is 2×2 shifted for structures and 3×3 shifted for energies, which are extrapolated from a Gaussian smearing of 0.2 eV. Each energy had a search for lower electronic states. rev-vdW-DF2's also tested for a magnet, and the other methods have spin only where it found one. Wavenumbers are with the slab held still, so by the reduced mass the stretch of a bond to one of its atoms is too low, by up to about half where that atom is much the lighter. Reactants and products are each at their lowest found, and apart, from runs that aren't among those timed here. Atoms count as bonded within 1.22 times the sum of their covalent radii plus 0.1 Å, and hollows of different stacking aren't told apart.", "search": "The learned potential PET-MAD began 18 scans and 40 guesses with the bonds half made, and refined the lowest, which it also tried at 24 other places. Another learned potential climbed from 32 copies of the lowest tops. DFT tried 1 of the lowest paths, and a lower one may exist. Moves between sites and conformers are taken to be faster than the step. One calculator jumped between all these structures, which is the likely cause of any warning on its trajectory's energy.", "known_errors": ["Against 15 barriers of small molecules on Ru, Rh, Ir and NiAl, derived from measurements (three are those of functionals that match molecular beams, one of them RPBE), the mean absolute error was 0.41 eV (46% of the mean size) in rev-vdW-DF2, 0.50 (55%) in r²SCAN+rVV10, 0.35 (39%) in optB88-vdW and 0.16 (18%) in RPBE. On average rev-vdW-DF2 put the 7 from the gas 0.56 eV (77%) too low, the 5 splittings on the surface 0.29 eV (31%) too low and the 3 recombinations 0.28 eV (22%) too high. In rev-vdW-DF2, 29 differences between them of over 0.2 eV (0.87 on average) were 58% off, and 86% had the right sign. So rev-vdW-DF2 missed our pass mark (0.2 eV and 25%, with differences under 50% off and 85% right in sign). RPBE met it. Trends between faces are barely tested. No measured case had a halogen, a precursor or a large ligand, or was on Mo or a silicide.", "A random 162 steps were searched again on PET-MAD alone, about three times as hard and from another seed. In rev-vdW-DF2 its top was over 0.1 eV lower (about 14% of a typical barrier) in 24, and that much higher in 11. Only 10 of the lower ones were converged saddles that lead to the products, and those were at most 0.5 eV lower.", "As a test of the program alone, VASP made r²SCAN+rVV10 single points on the same structures for 1099 steps of smaller fragments without spin. Its barriers differed from our DFT code's by a mean 0.004 eV (0.6% of their mean size), and by at most 0.03."], "outcome": "The top is a saddle that was converged on DFT's forces, with a negative curvature along its mode. DFT relaxations from its two sides gave the structures before and after it. Those could stop at 0.05 eV/Å, so either may be a shelf and no true minimum.", "top_above_the_reactants_eV": {"rev-vdW-DF2": 0.33, "r²SCAN+rVV10": 0.32, "optB88-vdW": 0.47, "RPBE": 0.41, "range": "0.15 eV, 39% of their mean size (0.15 eV without RPBE)"}, "reaction_energy_eV": {"rev-vdW-DF2": -0.57, "r²SCAN+rVV10": -0.65, "optB88-vdW": -0.47, "RPBE": -0.53, "range": "0.18 eV, 32% of their mean size (0.18 eV without RPBE)", "signs": "agree"}, "rates": {"about": "By transition-state theory, at kT/h over the highest in free energy of the top and the two sides, with no tunnelling, diffusion or count of equivalent paths. Where two fragments meet, a constant is per site, and is to be multiplied by both coverages. The adsorbate's atoms vibrate harmonically on a rigid slab, with imaginary modes and those under 50 cm⁻¹ raised to that, which understates the entropy of what is loosely bound.", "°C": [200, 300, 400], "forward": {"rev-vdW-DF2_zero_point_change_to_the_top_eV": -0.15, "rev-vdW-DF2_prefactor_over_the_top_at_300_°C_per_s": "9.0e+12", "log10_rate_constant_per_s": {"rev-vdW-DF2": [11.0, 11.4, 11.7], "r²SCAN+rVV10": [11.1, 11.5, 11.8], "optB88-vdW": [9.5, 10.2, 10.6], "RPBE": [10.2, 10.7, 11.1], "range": [1.6, 1.3, 1.2], "range_without_RPBE": [1.6, 1.3, 1.2]}}, "backward": {"rev-vdW-DF2_zero_point_change_to_the_top_eV": -0.01, "rev-vdW-DF2_prefactor_over_the_top_at_300_°C_per_s": "5.9e+12", "log10_rate_constant_per_s": {"rev-vdW-DF2": [3.2, 4.9, 6.1], "r²SCAN+rVV10": [2.5, 4.3, 5.6], "optB88-vdW": [2.8, 4.6, 5.8], "RPBE": [2.8, 4.6, 5.8], "range": [0.7, 0.6, 0.5], "range_without_RPBE": [0.7, 0.6, 0.5]}}}, "in_rev-vdW-DF2": {"apart": {"CCCHCHCCHO*": "C to 4 Mo (×2); C to 1 Mo (×3); C to 3 Mo; O to 2 Mo", "CCCHCHCCO*": "C to 4 Mo (×4); C to 1 Mo (×2); O to 1 Mo", "H*": "H to 2 Mo"}, "along_the_path": {"before": {"eV_against_the_top_on_the_structures_mesh": -0.08, "parting_C8–H9_Å": 1.2, "bonded": "C to 4 Mo (×4); C to 1 Mo (×2); H to 2 Mo; O to 1 Mo"}, "top": {"eV_against_the_top_on_the_structures_mesh": 0.0, "parting_C8–H9_Å": 1.48, "bonded": "C to 4 Mo (×4); C to 1 Mo (×2); H to 2 Mo; O to 1 Mo"}, "after": {"eV_against_the_top_on_the_structures_mesh": -0.87, "parting_C8–H9_Å": 3.1, "bonded": "C to 4 Mo (×4); C to 1 Mo (×2); H to 3 Mo; O to 1 Mo"}}, "at_the_top": {"bonds_to_the_slab_Å": {"C1–Mo(s)": [2.17, 2.22, 2.22, 2.23], "C2–Mo(s)": [2.28, 2.29, 2.45, 2.52], "C3–Mo(s)": [2.33], "C5–Mo(s)": [2.32], "C7–Mo(s)": [2.21, 2.37, 2.5, 2.5], "C8–Mo(s)": [2.39, 2.4, 2.41, 2.46], "H9–Mo(s)": [1.96, 1.97], "O10–Mo(s)": [2.04]}, "own_bonds_Å": {"C1–C2": 1.45, "C2–C3": 1.45, "C3–C5": 1.42, "C5–C7": 1.46, "C7–C8": 1.49, "C8–O10": 1.34}, "bader_charge_e": -3.17, "bader_charges_e": {"C1": -0.9, "C2": -0.52, "C3": -0.14, "C5": -0.14, "C7": -0.54, "C8": 0.2, "O10": -1.06}, "work_function_eV": {"clean": 4.27, "with_it": 4.36}, "d_band_centre_of_the_bonded_atoms_when_clean_eV": -0.17, "largest_move_of_a_slab_atom_Å": 0.15, "wavenumbers_cm-1": "741i 178 231 250 286 318 324 355 371 404 418 461 522 529 654 703 764 826 855 935 1023 1055 1104 1130 1174 1309 1317 1343 3043 3058", "structure_Å": "C1 0.00 0.00 0.51; C2 -1.36 -0.43 0.78; C3 -1.83 -1.28 1.86; H4 -1.14 -1.57 2.66; C5 -3.18 -1.72 1.89; H6 -3.52 -2.36 2.71; C7 -4.11 -1.35 0.84; C8 -5.45 -2.00 0.82; H9 -6.55 -1.04 1.06; O10 -5.76 -2.97 1.69; Mo(s) -0.55 -0.73 -1.52; Mo(s) 1.20 1.36 -0.68; Mo(s) -1.35 1.72 0.04; Mo(s) 1.86 -1.13 0.07; Mo(s) -3.09 -0.13 -0.69; Mo(s) -2.16 -2.72 0.06; Mo(s) -4.73 -2.17 -1.45; Mo(s) -5.58 0.33 0.05; Mo(s) -7.31 -1.61 -0.67; Mo(s) -6.37 -4.10 0.11"}}, "run_times": ["a search for a fragment's poses with the learned potential PET-MAD (94 atoms): 851 s on 16 vCPUs (Intel Xeon).", "a search for a step's saddles with the learned potential PET-MAD (94 atoms): 1,023 s on 16 vCPUs (Intel Xeon).", "rev-vdW-DF2 search for a saddle and its ends in our DFT code, with the learned potential PET-MAD choosing the steps (94 atoms): 2,154 s on 16 vCPUs (Intel Xeon).", "rev-vdW-DF2 relaxation of a slab in our DFT code (84 atoms): 71 s on 16 vCPUs (Intel Xeon).", "rev-vdW-DF2 single point on a slab in our DFT code, with a search for lower electronic states, 3 runs (84 to 94 atoms): 55 to 929 s each on 16 vCPUs (AMD EPYC, Intel Xeon).", "r²SCAN+rVV10 single point on a slab in our DFT code, with a search for lower electronic states, 2 runs (84 to 94 atoms): 183 to 342 s each on 16 vCPUs (AMD EPYC).", "optB88-vdW single point on a slab in our DFT code, with a search for lower electronic states, 2 runs (84 to 94 atoms): 81 to 133 s each on 16 vCPUs (Intel Xeon).", "RPBE single point on a slab in our DFT code, with a search for lower electronic states, 2 runs (84 to 94 atoms): 129 to 168 s each on 16 vCPUs (Intel Xeon).", "searches for saddles and their ends with a learned potential, and not DFT (94 atoms): 41 s on one shared H100.", "rev-vdW-DF2 force constants of an adsorbate by finite differences in our DFT code, 2 runs (94 atoms): 591 to 719 s each on 16 vCPUs (AMD EPYC)."]}